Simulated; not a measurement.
{"formula": "Zr3Ir2CuZnAl2", "space_group": "Amm2", "property": "orbital make-up of the electronic states", "method": {"name": "r²SCAN, with Löwdin's projections of the states", "program": "our DFT code", "known_error": "In our tests on 61 crystals, our DFT code and VASP agreed within 0.05 eV on a centre and 1 point on a share nine times in ten, but another choice of orbitals often changes a share by 10 to 60% of itself, and typically moves a centre by 0.1 eV, or by 0.3 for an early metal's d and 0.7 for a metal's p."}, "notes": ["Our DFT code projects the states on free atoms' orbitals, made orthogonal by Löwdin's method, and our own script averages over energy, so counts and shares are approximate.", "A shell's centre is the mean energy of the middle 80% of its filled states, over all its element's atoms, and its marks are the means around their 10% and 90% points. Its count includes its share of the bonds, so a formally empty shell has one too.", "In our tests against measurement (in arXiv:1505.05245 and arXiv:2007.11150), r²SCAN put the d states of Zn and Cd 1.6 to 3.2 eV too high.", "Energies are from the Fermi level, and states are counted down to −12 eV, or −17 for Zr 4d, Zn 3d and Al 3p. A shell may have gaps between its marks, so its centre is a mean and needn't be a level. Weight in a distant band can pull a mark far out, and the centre too.", "Densities of states are of both spins, and are converged to about 5%, except beside narrow peaks and in dips. Those at the Fermi level are averaged over about 0.1 eV, so beside a steep edge they take in its tail.", "The rest of the states lies in shells that aren't named, such as most elements' outer s, or in no orbital, as between the atoms. Most metals' empty p shells aren't projected on, so their neighbours' counts and shares take in part of that weight.", "These states are calculated without spin–orbit coupling, which would split Ir 5d."], "values": {"filled_shells": {"Zr 4d": {"electrons_per_atom": 3.1, "centre_eV": -2.68, "lower_mark_eV": -5.4, "upper_mark_eV": -0.5}, "Ir 5d": {"electrons_per_atom": 8.0, "centre_eV": -3.23, "lower_mark_eV": -4.6, "upper_mark_eV": -1.6}, "Cu 3d": {"electrons_per_atom": 9.7, "centre_eV": -3.81, "lower_mark_eV": -4.6, "upper_mark_eV": -3.1}, "Zn 3d": {"electrons_per_atom": 9.9, "centre_eV": -7.29, "lower_mark_eV": -7.4, "upper_mark_eV": -6.9}, "Al 3p": {"electrons_per_atom": 2.5, "centre_eV": -3.15, "lower_mark_eV": -6.4, "upper_mark_eV": -0.5}}, "states_at_the_fermi_level_per_eV_per_atom": 0.43, "mean_states_per_eV_per_atom_in_ranges_from_the_fermi_level": {"−1.5 to 0 eV": 0.57, "−0.3 to 0 eV": 0.42, "0 to 0.3 eV": 0.4, "0 to 1.5 eV": 0.5}, "shares_at_the_fermi_level_percent": {"Zr 4d": 42, "Ir 5d": 22, "Al 3p": 17, "Cu 3d": 2, "the rest": 17}, "states_at_the_fermi_level_per_eV_per_atom_of_its_element": {"Zr 4d": 0.53, "Ir 5d": 0.42, "Cu 3d": 0.079, "Zn 3d": 0.008, "Al 3p": 0.32}}, "structure": {"cell": {"a": 3.427, "b": 12.383, "c": 7.181}, "sites": [["Zr", "2a", 0, 0, 0], ["Zr", "4d", 0, 0.2, 0.382], ["Ir", "4e", 0.5, 0.1699, 0.0833], ["Cu", "2a", 0, 0, 0.5882], ["Zn", "2b", 0.5, 0, 0.3323], ["Al", "4e", 0.5, 0.1258, 0.7154]], "relaxed_in": "r²SCAN", "starting_structure": "a calculated one from the Open Quantum Materials Database"}, "ground_state": {"method": "r²SCAN", "program": "our DFT code", "energy_above_hull_meV_per_atom": 27, "magnetic_order": "none"}, "notes_on_the_results": {"notes": ["Within 1.5 eV of the Fermi level the density of states, per eV and atom and averaged over about 0.1 eV, is highest (0.78) at +1.40 eV. Within 1.5 eV of the Fermi level it is lowest (0.21) at +0.45 eV."]}, "run_times": {"this_property": ["Our DFT code, r²SCAN single point with density of states (9 atoms, 360 k-points, 2,299-point k-mesh for the density of states): 44 s on 16 vCPUs (AMD EPYC)."]}}